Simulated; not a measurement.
{"formula": "Pd3Cu3Al2", "space_group": "Pmmm", "property": "Bader charges", "method": {"name": "r²SCAN, with Bader's analysis of the density", "program": "our DFT code", "known_error": "In our tests on over 100 crystals, our DFT code's and VASP's mean charges of an element differed by 0.01 e in the median, and by about 0.3 e at most, in perchlorates, where our DFT code's match a calculation with all the electrons."}, "notes": ["Sites are numbered by element in the order of the structure's list, and are given only where an element's atoms differ by 0.05 e or more.", "A Bader charge is not an oxidation state: in a salt it's usually smaller, and in an alloy it also counts how the atoms share the space.", "Our own script averages the atoms' charges, and gives any maximum of the density on a bond between two like atoms of a non-metal or metalloid to those atoms.", "Electrons between the atoms, as in an electride, count as an atom's unless the density has a maximum there."], "structure": {"cell": {"a": 3.827, "b": 3.905, "c": 7.099}, "sites": [["Pd", "1a", 0, 0, 0], ["Pd", "1c", 0, 0, 0.5], ["Pd", "1f", 0.5, 0.5, 0], ["Cu", "1h", 0.5, 0.5, 0.5], ["Cu", "2r", 0, 0.5, 0.2561], ["Al", "2s", 0.5, 0, 0.248]], "relaxed_in": "r²SCAN", "starting_structure": "a calculated one from the Alexandria database"}, "values": {"mean_charges_e": {"Pd": -1.04, "Cu": -0.12, "Al": 1.74}, "charges_of_unlike_sites_e": {"Pd1": -0.97, "Pd2": -1.18, "Pd3": -0.97, "Cu1": -0.25, "Cu2": -0.05}, "mean_basin_volumes_Å3": {"Pd": 18.3, "Cu": 12.5, "Al": 7.0}}, "ground_state": {"method": "r²SCAN", "program": "our DFT code", "energy_above_hull_meV_per_atom": 48, "magnetic_order": "none"}, "run_times": {"this_property": ["Our DFT code, r²SCAN single point with Bader charges (8 atoms, 810 k-points): 34 s on 4 vCPUs (AMD EPYC)."]}}